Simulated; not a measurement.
{"fragment": "CH3CHNCH3", "formula": "C3H7N", "face": "Cu(111)", "about": "Part of a network of reactions for the thermal atomic layer deposition of Cu on itself. The slab was cut from the crystal at rev-vdW-DF2's lattice (a = 3.608 Å), and is 6.2 Å thick, with its lowest 50% of atoms held. In rev-vdW-DF2's tests of this slab with Cl, CO and an adatom, a finer k-mesh than the energies' moved an energy of adsorption by up to 0.02 eV (1.4%), a wider cell (where the site was the same) by 0.03 eV (2.2%), and more held layers by 0.04 eV (3.0%), where the percentages are of those energies' mean size.", "method": "Plane-wave PAW DFT. rev-vdW-DF2 made the structures and vibrations, from starts that learned potentials proposed, and r²SCAN+rVV10, optB88-vdW and RPBE are single points on those structures. optB88-vdW is close kin to rev-vdW-DF2, so their agreement shows little, and RPBE has no dispersion, so it binds large fragments too weakly. A star marks what is adsorbed. Each fragment is alone in its cell on a clean face, where a film that grows is crowded and rough. Energies are electronic, with no zero-point energy unless they say so. The slab is Cu64, with its lowest 32 atoms held, in a cell of 0.90 nm² by 25 Å, with a dipole correction. Its k-mesh is 2×2 shifted for structures and 4×4 shifted for energies, which are extrapolated from a Gaussian smearing of 0.2 eV. Each energy had a search for lower electronic states. rev-vdW-DF2's also tested for a magnet, and the other methods have spin only where it found one. Free molecules and solids were relaxed in rev-vdW-DF2 too, in cells and meshes of their own, and each method has one cutoff for them and the slab. Atoms count as bonded within 1.22 times the sum of their covalent radii plus 0.1 Å, and hollows of different stacking aren't told apart. Wavenumbers are with the slab held still, so by the reduced mass the stretch of a bond to one of its atoms is too low, by up to about half where that atom is much the lighter.", "search": "The learned potential PET-MAD relaxed 112 starts, which were made by docking it at random sites. It then tried 64 changes to the lowest. Another learned potential relaxed 144 more starts. DFT relaxed 5 of the proposed structures.", "known_errors": ["Against 9 binding energies of H, O and small molecules on Ru, Rh and Ir, derived from measurements, the mean absolute error was 0.33 eV (29% of the mean size) in rev-vdW-DF2, 0.49 (43%) in r²SCAN+rVV10, 0.33 (29%) in optB88-vdW and 0.29 (25%) in RPBE. In rev-vdW-DF2, all of them were too strong. RPBE's error is mostly that of NH₃ and two alkanes, which it binds too weakly or not at all. In rev-vdW-DF2, 7 differences between them of over 0.2 eV (0.61 on average) were 25% off, and 100% had the right sign. So rev-vdW-DF2 missed our pass mark (0.2 eV and 25%, with differences under 50% off and 85% right in sign). Trends between faces are barely tested. No measured case had a halogen, a precursor or a large ligand, or was on Mo or a compound.", "A random 75 early fragments were searched again, about three times as hard and from another seed. In rev-vdW-DF2 that found a state over 0.1 eV lower (3% of a mean formation energy) in 6 of them, by at most 0.8 eV. The larger ones among them had had about 50 to 65 starts on PET-MAD, where later ones have 112."], "adsorption_energy_eV": {"reaction": "CH3CHNCH3(g) → CH3CHNCH3*", "rev-vdW-DF2": -0.72, "r²SCAN+rVV10": -0.95, "optB88-vdW": -0.79, "RPBE": 0.2, "range": "1.15 eV, 173% of their mean size (0.23 eV without RPBE)", "signs": "differ, but only by RPBE's"}, "formation_energy_eV": {"reaction": "3 CH4(g) + NH3(g) → CH3CHNCH3* + 4 H2(g)", "rev-vdW-DF2": 2.74, "r²SCAN+rVV10": 2.95, "optB88-vdW": 2.62, "RPBE": 4.01, "range": "1.39 eV, 45% of their mean size (0.33 eV without RPBE)", "signs": "agree"}, "desorption": {"about": "Whole, by detailed balance with an ideal gas, assuming that every collision sticks with no barrier, on 15 sites a nm². It may react sooner. The adsorbate's atoms vibrate harmonically on a rigid slab, with imaginary modes and those under 50 cm⁻¹ raised to that, which understates the entropy of what is loosely bound.", "°C": [200, 300, 400], "rev-vdW-DF2_zero_point_change_on_adsorbing_eV": 0.03, "free_energy_of_adsorption_at_10_Pa_eV": {"rev-vdW-DF2": [0.5, 0.74, 0.98], "r²SCAN+rVV10": [0.27, 0.51, 0.75], "optB88-vdW": [0.43, 0.67, 0.91]}, "log10_rate_constant_per_s": {"rev-vdW-DF2": [9.4, 10.5, 11.3], "r²SCAN+rVV10": [6.9, 8.5, 9.6], "optB88-vdW": [8.6, 9.9, 10.8], "range": [2.5, 2.0, 1.7]}, "unbound_at_this_structure_or_too_weakly_bound_for_a_rate_in": ["RPBE"]}, "in_rev-vdW-DF2": {"bonded": "N to 1 Cu", "bonds_to_the_slab_Å": {"N7–Cu(s)": [2.09]}, "own_bonds_Å": {"C1–C5": 1.48, "C5–N7": 1.28, "N7–C8": 1.47}, "bader_charge_e": 0.03, "bader_charges_e": {"C1": -0.01, "C5": 0.67, "N7": -1.12, "C8": 0.3}, "work_function_eV": {"clean": 5.02, "with_it": 3.66}, "d_band_centre_of_the_bonded_atoms_when_clean_eV": -2.44, "largest_move_of_a_slab_atom_Å": 0.29, "wavenumbers_cm-1": "12 37 58 73 148 179 183 258 279 367 554 791 891 1031 1045 1073 1091 1142 1327 1366 1378 1402 1406 1408 1431 1638 2866 2895 2919 2937 2966 2976 3018", "poses_and_their_eV_above_it_on_the_structures_mesh": [["N to 1 Cu", 0.0], ["N to 1 Cu", 0.02], ["C to 1 Cu; N to 2 Cu", 0.62]], "structure_Å": "C1 0.00 0.00 3.00; H2 -0.10 0.73 2.18; H3 -0.55 -0.91 2.69; H4 -0.49 0.40 3.90; C5 1.42 -0.32 3.26; H6 1.71 -0.46 4.32; N7 2.33 -0.48 2.37; C8 3.67 -0.81 2.86; H9 3.96 -1.80 2.48; H10 4.40 -0.08 2.47; H11 3.71 -0.82 3.96; Cu(s) 2.17 -0.38 0.29"}, "run_times": ["a search for a fragment's poses with the learned potential PET-MAD (75 atoms): 1,024 s on 16 vCPUs (Intel Xeon).", "relaxations with a learned potential, and not DFT (75 atoms): 29 s on one shared H100.", "rev-vdW-DF2 relaxation of a slab, 6 runs (64 to 75 atoms): 33 to 884 s each on 16 vCPUs (AMD EPYC, Intel Xeon).", "rev-vdW-DF2 single point on a slab, with a search for lower electronic states, 3 runs (64 to 75 atoms): 22 to 346 s each on 16 vCPUs (AMD EPYC).", "r²SCAN+rVV10 single point on a slab, with a search for lower electronic states, 2 runs (64 to 75 atoms): 210 to 261 s each on 16 vCPUs (AMD EPYC).", "optB88-vdW single point on a slab, with a search for lower electronic states, 2 runs (64 to 75 atoms): 73 to 222 s each on 16 vCPUs (Intel Xeon).", "RPBE single point on a slab, with a search for lower electronic states, 2 runs (64 to 75 atoms): 50 to 176 s each on 16 vCPUs (AMD EPYC, Intel Xeon).", "rev-vdW-DF2 force constants of an adsorbate by finite differences in the DFT code, 2 runs (75 atoms): 823 to 2,573 s each on 16 vCPUs (AMD EPYC, Intel Xeon)."]}